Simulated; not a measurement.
{"formula": "La2Ru3Ge5", "space_group": "Ibam", "property": "Seebeck coefficient against doping and temperature", "of": {"carriers": "electrons"}, "method": {"name": "Boltzmann equation at a constant relaxation time, on r²SCAN's bands with spin–orbit coupling", "program": "The DFT code and BoltzTraP2 26.3.1", "known_error": "In our tests on six undoped semimetals at 300 K, it had the wrong sign in four, and missed the measured coefficients by 9 to 177 μV/K. In later tests with the DFT code on ScAs and WSi₂, whose bands overlap by over 1 eV, it had the right signs, and missed their small coefficients by up to 7 μV/K. Our only test on a doped crystal whose bands overlap by over 0.1 eV in r²SCAN was Cu₃SbSe₄, which is really a semiconductor, and there it missed measured coefficients by up to 340 μV/K."}, "notes": ["BoltzTraP2 interpolated the bands from 707 k-points that symmetry leaves distinct, and misses further points near the edges by about 3 meV.", "Each mass is that of one parabolic band with as many electrons and the same conductivity or Seebeck coefficient. Those are of the electrons alone, and count the undoped crystal's own among them.", "The values without an axis are for grains of all orientations side by side.", "While one sign of carrier conducts, the coefficient depends on how the relaxation time changes with energy, and not on its length. The second set of values has scattering in proportion to the density of states, which in doped crystals missed measurements by more, nearly always falling short, and sometimes had the wrong sign. Among undoped semimetals it had the measured sign in CoSi, NbP, NbAs, TaAs and ScAs, but on r²SCAN's bands not in Fe₂VAl.", "Doping only moves the Fermi level in the static crystal's bands, which is crude at 10²¹ per cm³. Phonon drag and polarons are left out, and whether the crystal can be so doped or so heated isn't calculated."], "caution": "Some of these results are doubtful; see the notes after them.", "values": {"net_doping_per_cm3": [1e+18, 1e+19, 1e+20, 1e+21], "seebeck_coefficient_microvolt_per_K": {"300 K": [21, 20, 11, -33], "600 K": [5, 4, 1, -24], "900 K": [1, 1, 0, -12]}, "seebeck_coefficient_with_scattering_by_density_of_states_microvolt_per_K": {"300 K": [-9, -9, -5, 21], "600 K": [-10, -10, -7, 22], "900 K": [-7, -7, -5, 15]}, "seebeck_coefficient_by_axis_microvolt_per_K": {"a": {"300 K": [36, 35, 20, -27], "600 K": [14, 13, 9, -16], "900 K": [12, 12, 11, -2]}, "b": {"300 K": [13, 12, 4, -25], "600 K": [14, 14, 9, -28], "900 K": [12, 12, 9, -19]}, "c": {"300 K": [15, 14, 8, -38], "600 K": [-3, -4, -7, -28], "900 K": [-9, -9, -10, -15]}}, "conductivity_over_relaxation_time_1e18_per_ohm_m_s": {"300 K": [41, 40, 39, 57], "600 K": [48, 48, 48, 53], "900 K": [53, 53, 53, 55]}, "conductivity_over_relaxation_time_by_axis_1e18_per_ohm_m_s": {"a": {"300 K": [35, 35, 33, 54], "600 K": [44, 44, 44, 48], "900 K": [49, 49, 49, 49]}, "b": {"300 K": [20, 20, 19, 25], "600 K": [24, 24, 24, 26], "900 K": [28, 28, 28, 28]}, "c": {"300 K": [67, 67, 65, 90], "600 K": [77, 77, 77, 87], "900 K": [83, 83, 83, 87]}}, "undoped_seebeck_coefficient_microvolt_per_K": {"300 K": 21, "600 K": 5, "900 K": 1}, "undoped_seebeck_coefficient_with_scattering_by_density_of_states_microvolt_per_K": {"300 K": -10, "600 K": -10, "900 K": -7}, "undoped_seebeck_coefficient_by_axis_microvolt_per_K": {"a": {"300 K": 36, "600 K": 14, "900 K": 12}, "b": {"300 K": 13, "600 K": 14, "900 K": 12}, "c": {"300 K": 15, "600 K": -3, "900 K": -9}}, "undoped_conductivity_over_relaxation_time_1e18_per_ohm_m_s": {"300 K": 41, "600 K": 48, "900 K": 53}, "undoped_conductivity_over_relaxation_time_by_axis_1e18_per_ohm_m_s": {"a": {"300 K": 35, "600 K": 44, "900 K": 49}, "b": {"300 K": 20, "600 K": 24, "900 K": 28}, "c": {"300 K": 67, "600 K": 77, "900 K": 83}}, "undoped_carriers_of_each_sign_per_cm3": {"300 K": 2.3e+20, "600 K": 4.5e+20, "900 K": 8e+20}, "fermi_level_above_the_conduction_band_bottom_eV": {"300 K": [0.19, 0.2, 0.21, 0.3], "600 K": [0.2, 0.2, 0.21, 0.29], "900 K": [0.21, 0.21, 0.22, 0.27]}, "conductivity_mass_in_electron_masses": {"300 K": [0.45, 0.45, 0.46, 0.56], "600 K": [0.59, 0.59, 0.6, 0.76], "900 K": [0.87, 0.87, 0.88, 1.1]}, "seebeck_mass_in_electron_masses": {"300 K": [1.3, 1.3, 1.5, 1.7], "600 K": [1.5, 1.5, 1.5, 1.5], "900 K": [1.5, 1.5, 1.5, 1.4]}, "highest_power_factor_over_relaxation_time_1e10_W_per_m_K2_s": {"300 K": 6.8, "600 K": 3.2, "900 K": 0.75}, "doping_at_that_power_factor_per_cm3": {"300 K": 8e+20, "600 K": 1e+21, "900 K": 1e+21}, "seebeck_coefficient_at_that_power_factor_microvolt_per_K": {"300 K": -36, "600 K": -24, "900 K": -12}, "overlap_of_these_bands_eV": 0.38}, "structure": {"cell": {"a": 10.03, "b": 12.557, "c": 5.929}, "sites": [["La", "8j", 0.2308, 0.3643, 0], ["Ru", "4a", 0, 0, 0.25], ["Ru", "8j", 0.0946, 0.6451, 0], ["Ge", "4b", 0.5, 0, 0.25], ["Ge", "8g", 0, 0.2117, 0.25], ["Ge", "8j", 0.1669, 0.0925, 0]], "relaxed_in": "r²SCAN", "starting_structure": "a calculated one from the Materials Project"}, "ground_state": {"method": "r²SCAN", "program": "dft", "energy_above_hull_meV_per_atom": 14, "magnetic_order": "none"}, "notes_on_the_results": {"notes": ["The undoped crystal's own electrons and holes change the coefficient by 10 μV/K or more up to 10²¹ per cm³ at 300 K, up to 10²¹ at 600 K and up to 10²¹ at 900 K, and the second set's often at heavier doping and lower temperature too. Those values, of which some even have their sign reversed, hang on the overlap, and on giving electrons and holes the same relaxation time. HSE06 gives these bands no gap.", "The bands have an overlap of 0.38 eV, against an overlap of 0.41 eV without spin–orbit coupling. A narrow gap or an overlap can change much with the method, and these results with it. r²SCAN puts empty f bands too low and filled ones too high, so these results would be unreliable if the narrow f bands of La lay near a band edge, which this calculation doesn't tell.", "Within 0.3 eV of their bottom, the conduction bands have minima at a point near k = (0.01, 0, 0.35) (2 valleys) and at a point near k = (0.72, 0.03, 0.36) (4 valleys, 0.20 eV higher). Here k is in the reciprocal axes of the conventional cell. Valleys with a barrier of under 15 meV between them count as one.", "If the real crystal has a gap, even HSE06 may leave it too narrow or closed, since the structure was relaxed without one, which can move the bonds that set it.", "The undoped values hang on the overlap, and the coefficient above all on the assumption that electrons and holes have the same relaxation time. At 300, 600 and 900 K the two sets disagree even in its sign, so the bands alone don't settle it.", "The highest power factor is sought among the dopings of 10¹⁷ to 10²¹ per cm³ that give the coefficient the carriers' own sign, and leave the Fermi level within 0.5 eV of the overlap. At 600 and 900 K it is still rising at one of those limits. At 300, 600 and 900 K its coefficient is under 100 μV/K in size, so the carriers' own conduction of heat would leave a poor thermoelectric.", "The remaining notes are on the crystal's structure and ground state.", "Learned potentials relaxed some other structures of this formula and put them higher, and DFT didn't calculate them, so one may still be lower."]}, "run_times": {"this_property": ["r²SCAN+SOC single point with band energies, 7 runs (20 atoms, 144 k-points): from 82 s (bands at 30 k-points) to 7.9 min (bands at 131 k-points) on 16 vCPUs, summing to 24 min.", "BoltzTraP2, band interpolation and Boltzmann transport (20 atoms, 19 bands, 707 irreducible k-points): 28 s on 4 vCPUs (AMD EPYC).", "BoltzTraP2, band interpolation and search for valleys (20 atoms, 19 bands, 707 irreducible k-points): 19 s on 4 vCPUs (AMD EPYC).", "Together these used 6.5 vCPU-hours."]}}